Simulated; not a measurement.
{"formula": "NaAm5Se8", "space_group": "I-4", "property": "relaxed structure and formation energy", "method": {"name": "r²SCAN+rVV10", "program": "dft", "known_error": "On compounds of Pa to Cm in our tests, with or without rVV10, it missed over 50 measured formation enthalpies by 0.07 to 0.08 eV per atom and 147 volumes by 2.2% on average."}, "notes": ["DFT took every step of the relaxation. No distortion of lower symmetry was looked for, except any that an order of spins or orbitals brings, so the crystal may be unstable against one.", "The values with spin–orbit coupling rest on a further run, with no atom moved and the spins started along c. All the others leave it out. With Pa to Cm we haven't tested the coupling's effect on the formation energy against measurement, and it can differ much between functionals and between programs.", "The hull is built from a list of measured and predicted phases of these elements, in the same method. Most of those were relaxed by a learned potential and then loosely by DFT, which in a few left the potential's cell as it was.", "In our tests the cohesive energies of Th to Cm missed by up to 1 eV per atom.", "The density takes Am's mass number as 243.", "The states at the Fermi level are averaged over about 0.1 eV.", "A label such as Am1 counts that element's sites, in the structure's order.", "Our list of phases has no other structure of this formula, so none was compared.", "Nearly all the compounds of Am from which the hull is built are copies of like elements' compounds, so a missing competing phase is likelier than usual.", "A partly filled 5f shell has several states in r²SCAN, and a calculation can end in one that is up to 0.1 eV per atom above the lowest, with another gap and another ranking of the magnetic orders. In our tests against measurement, r²SCAN bound trivalent americium too weakly, by about 0.8 eV for each Am atom, and tetravalent by 0.4. So it can make americium divalent where it really isn't.", "The moments on americium are the spins alone, without the orbital moment. In trivalent americium, the usual kind, the orbital moment cancels the spin, so americium may really have no moment.", "Americium has no stable isotope, so this crystal is radioactive.", "r²SCAN puts the filled 5f levels of americium too high and the empty ones too low, which can close a gap, and then makes its magnetic order unreliable.", "r²SCAN+rVV10 can give a metal moments that are too large, or that the real one lacks, and can choose the wrong order."], "structure": {"cell": {"a": 8.774, "c": 8.818}, "sites": [["Na", "2a", 0, 0, 0], ["Am", "2c", 0, 0.5, 0.25], ["Am", "8g", 0.1269, 0.2519, 0.6283], ["Se", "8g", 0.0752, 0.1796, 0.3092], ["Se", "8g", 0.0738, 0.3263, 0.9492]], "relaxed_in": "r²SCAN+rVV10", "before_relaxation": {"source": "a guess, made by putting other elements into another crystal's structure, with its cell estimated from like compounds, by learned potentials and a fit to DFT's volumes", "space_group": "I-4", "cell": {"a": 8.905, "c": 8.921}, "sites": [["Na", "2a", 0, 0, 0], ["Am", "2c", 0, 0.5, 0.25], ["Am", "8g", 0.1286, 0.2534, 0.628], ["Se", "8g", 0.0746, 0.1794, 0.3096], ["Se", "8g", 0.0756, 0.326, 0.9517]]}}, "values": {"formation_energy_eV_per_atom": -1.805, "energy_above_hull_meV_per_atom": 25, "cohesive_energy_eV_per_atom": 4.37, "band_gap_eV": 0.0, "states_at_fermi_level_per_eV_per_atom": 0.94, "unenhanced_sommerfeld_coefficient_mJ_per_K2_per_mol_of_atoms": 2.2, "density_g_per_cm3": 9.15, "volume_Å3_per_atom": 24.24, "magnetic_order": "ferromagnetic", "kind_of_order_is_decided_in_this_method": true, "net_moment_μB_per_formula_unit": 30.0, "formation_energy_with_spin_orbit_eV_per_atom": -1.836, "band_gap_with_spin_orbit_eV": 0.0, "states_at_fermi_level_with_spin_orbit_per_eV_per_atom": 1.0, "dimensions_of_bonding": 3, "is_polar": false, "nearest_neighbours_Å": {"Am–Se": 2.92, "Na–Se": 2.97}, "neighbours": {"Na": "8 Se (4 at 2.97 and 4 at 3.22 Å)", "Am1": "8 Se (4 at 2.93 and 4 at 3.13 Å)", "Am2": "8 Se at 2.92 to 3.15 Å", "Se1": "5 Am at 2.92 to 3.15 Å and 1 Na at 3.22 Å", "Se2": "5 Am at 2.94 to 3.14 Å and 1 Na at 2.97 Å"}, "lowest_mixture_of_other_formulas": [{"formula": "Am3Se4", "space_group": "I-43d", "share_of_atoms": 0.5, "formation_energy_eV_per_atom": -2.002, "structure_is_by_analogy": true}, {"formula": "NaAmSe2", "space_group": "R-3m", "share_of_atoms": 0.286, "formation_energy_eV_per_atom": -1.708, "structure_is_by_analogy": true}, {"formula": "AmSe2", "space_group": "P2_1/c", "share_of_atoms": 0.214, "formation_energy_eV_per_atom": -1.591, "structure_is_by_analogy": true}], "energy_above_that_mixture_meV_per_atom": 25}, "notes_on_the_results": {"notes": ["Through its 8 Se, Na shares faces with 8 Am, edges with 4 Am, and corners with 8 Am. Through its 8 Se, Am1 shares faces with 8 Am, edges with 4 Na, and corners with 8 Am. Through its 8 Se, Am2 shares faces with 2 Na and 6 Am, edges with 4 Am, and corners with 2 Na and 6 Am.", "The formation energy is relative to bcc Na, double hcp Am (antiferromagnetic in r²SCAN+rVV10, unlike the real metal) and trigonal Se.", "The relaxed crystal is itself among the listed phases, one built by analogy with a form of NaNd₅Se₈."]}, "run_times": {"relaxation_and_ground_state": ["r²SCAN+rVV10 single point, 4 runs (14 atoms, spin-polarised): from 71 s (32 k-points, light settings) to 2.1 min (3×3×3 k-mesh) on 4 vCPUs (Intel Xeon), summing to 6.7 min.", "r²SCAN+rVV10 single point, 15 runs (spin-polarised): from 37 s (14 atoms, 96 k-points, light settings) to 9.5 min (56 atoms, 24 k-points, light settings) on 16 vCPUs, summing to 36 min.", "r²SCAN+rVV10 relaxation, 2 runs (14 atoms, 108 k-points, spin-polarised): 4.8 min (5 steps) and 5.3 min (6 steps) on 16 vCPUs (Intel Xeon).", "r²SCAN+rVV10 single point with band energies, 2 runs (14 atoms, 256 k-points, spin-polarised): 2.9 min (bands at 14 k-points) and 9.0 min (bands at 128 k-points) on 16 vCPUs (Intel Xeon).", "r²SCAN+rVV10 single point with density of states (14 atoms, 4×4×4 k-mesh, 8×8×8 k-mesh for the density of states, spin-polarised): 95 s on 16 vCPUs (Intel Xeon).", "r²SCAN+rVV10+SOC single point with density of states (14 atoms, 4×4×4 k-mesh, 8×8×8 k-mesh for the density of states): 17 min on 16 vCPUs (Intel Xeon).", "Together these used 21 vCPU-hours."]}}